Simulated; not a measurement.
{"formula": "NaOCN", "space_group": "R3m", "property": "Pockels effect", "method": {"name": "r²SCAN perturbation theory for χ⁽²⁾, the Raman tensors, the Born charges and the vibrations at Γ, in a clamped cell at 0 K and at low optical frequency", "program": "The DFT code, with our own scripts for combining those by Veithen, Gonze and Ghosez's formula", "known_error": "In our tests on ten bulk crystals with gaps over 1.5 eV in r²SCAN, a main entry was typically 16% from the measured one and 0.6 to 1.3 times it, but three or four times off against films of AlN and GaN, and other entries were rougher."}, "notes": ["r is in Voigt's notation, with x along a and z along c. Symmetry gives the entries that aren't listed, and all change sign in the inverted crystal.", "Each largest value is over all polarisations of the light and directions of the field. The field's sense, which isn't given, is the one that makes r positive, and its parts' signs follow that.", "A field E changes the refractive index n by −n³rE/2.", "The CN groups are held in one orientation here. In a real crystal such groups often turn or are disordered, which can average their share of the effect away.", "The remaining notes are on the crystal's structure and ground state.", "A real form can lie above another if it is made at high pressure or temperature. DFT can also misrank two forms, as r²SCAN puts rutile above anatase, and hcp Co above bcc.", "The gap in r²SCAN is typically 20 to 30% too narrow, by our tests."], "caution": "The crystal's structure or ground state is in some doubt; see the notes after the results.", "structure": {"cell": {"a": 3.581, "c": 15.058}, "sites": [["Na", "3a", 0, 0, 0], ["C", "3a", 0, 0, 0.4961], ["O", "3a", 0, 0, 0.577], ["N", "3a", 0, 0, 0.4176]], "relaxed_in": "r²SCAN", "starting_structure": "a calculated one from the Materials Project"}, "values": {"largest_r_pm_per_V": 0.71, "largest_n3r_pm_per_V": 3.03, "largest_n3r_over_the_permittivity_along_the_field_pm_per_V": 0.58, "of_the_largest_r": {"light_polarised": "along c", "field": "along c", "electrons_part_pm_per_V": 1.04, "ions_part_pm_per_V": -0.32, "clamped_permittivity_along_the_field": 5.21, "vibrations_that_give_most": [{"frequency_cm-1": 227, "part_pm_per_V": -0.33, "kinetic_energy": "65% on Na, 15% on O and 11% on N"}, {"frequency_cm-1": 2270, "part_pm_per_V": 0.26, "kinetic_energy": "70% on C and 23% on N"}, {"frequency_cm-1": 1287, "part_pm_per_V": -0.25, "kinetic_energy": "54% on O and 44% on N"}]}, "r_pm_per_V": {"r33": -0.71, "r51": 0.33, "r22": 0.25, "r13": -0.08}, "electrons_parts_pm_per_V": {"r33": -1.04, "r51": -0.19, "r22": 0.07, "r13": -0.27}, "ions_parts_pm_per_V": {"r33": 0.32, "r51": 0.52, "r22": 0.18, "r13": 0.19}, "refractive_indices_for_light_polarised": {"across c": 1.377, "along c": 1.621}}, "measured": ["The measured refractive index is 1.629, for light polarised along c, by grain immersion in white light, on a powder (Swanson et al., NBS Monograph 25, Section 2, 1963).", "The measured refractive index is 1.39, for light polarised in the basal plane, by grain immersion in white light, on a powder (Swanson et al., NBS Monograph 25, Section 2, 1963).", "An index that is measured with visible or near-infrared light lies above its long-wavelength limit, and the more so the nearer the light is to the gap.", "Measured: refractive index 1.389 (F5_1 type, at 589 nm, in the basal plane).", "Measured: refractive index 1.627 (F5_1 type, at 589 nm, along c)."], "ground_state": {"method": "r²SCAN", "program": "dft", "energy_above_hull_meV_per_atom": 79, "magnetic_order": "none"}, "notes_on_the_results": {"notes": ["The electrons' response keeps r²SCAN's own gap, which is about 5.0 eV on its k-mesh, though a mesh can miss the band edges. The cell is clamped, as above its acoustic resonances, so the part that a piezoelectric strain adds is left out.", "The product n³r is largest for about the same light and field as r.", "The ratio of n³r to the clamped permittivity along the field is largest for about the same light and field as r.", "The remaining notes are on the crystal's structure and ground state.", "In a separate calculation of its elastic constants at 0 K, a strain lowered the structure's energy, so it came out mechanically unstable. These values are for it undistorted.", "The crystal lies 79 meV per atom above another structure of this formula, one from our own calculations in space group R-3c."]}, "run_times": {"this_property": ["r²SCAN DFPT Raman tensors and χ⁽²⁾ with their ground state (4 atoms, 5×5×5 k-mesh, 6×6×6 k-mesh for the density and further k-points of its own for the field's response): 8 s on 16 vCPUs (Intel Xeon).", "r²SCAN DFPT Γ-point phonons, permittivity and Born charges with their ground state (4 atoms, 196 k-points, further k-points of its own for the field's response): 15 s on 4 vCPUs (Intel Xeon 6975P-C).", "Together these used 3.1 vCPU-minutes."]}}